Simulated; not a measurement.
{"formula": "MoCr3", "space_group": "Fm-3m", "property": "magnetic moments under pressure", "method": {"name": "r²SCAN, from cells of slightly less and more volume with the shape and atoms relaxed, at 0 K", "program": "dft", "known_error": "In our tests of r²SCAN on three strongly magnetic metals, the net moment's fall with pressure was within 12% of the measured one in two of them, but three times too small in YFe₂, and in 29 crystals whose d ln m/d ln V was 1 or more, another meta-GGA found no magnetic order in half, and typically differed by a factor of two in the rest."}, "notes": ["r²SCAN can give V, Cr or Mn moments that are too large, or that the real metal lacks, and may then make it far too soft. In one test, on ten metals in which a third or more of the atoms were of those elements and had at least 1 μB, three bulk moduli were 24 to 43% below the measured ones, and the rest within 18%.", "The remaining notes are on the crystal's structure and ground state.", "r²SCAN puts the magnetic metals Cr, Fe and Co too low in energy beside many of their compounds, so one that has been made can seem unstable, most of all where that element is among its competing phases.", "r²SCAN can give a metal moments that are too large, or that the real one lacks, and can choose the wrong order.", "r²SCAN's large moments on Cr made several metals' volumes over 5% too large in our tests."], "values": {"log_moment_slope_with_log_volume": 2.15, "hydrostatic_bulk_modulus_GPa": 150}, "structure": {"cell": {"a": 5.998}, "sites": [["Mo", "4a", 0, 0, 0], ["Cr", "4b", 0.5, 0.5, 0.5], ["Cr", "8c", 0.25, 0.25, 0.25]], "relaxed_in": "r²SCAN", "starting_structure": "a calculated one from the Alexandria database"}, "ground_state": {"method": "r²SCAN", "program": "dft", "energy_above_hull_meV_per_atom": 92, "magnetic_order": "ferrimagnetic"}, "notes_on_the_results": {"notes": ["With 2% less and more volume (steps of 0.02 in ln V), and the shape and atoms relaxed, in the same magnetic order, the pressure changes by +3.15 and −2.84 GPa, which is a bulk modulus of 150 GPa.", "The integral of the spin density's size, which is 2.07 μB per atom, changes by −4.34% when squeezed and by +4.27% when stretched, so d ln m/d ln V is 2.15. The net moment changes by −0.002 and −0.001 μB per formula unit."]}, "run_times": {"this_property": ["r²SCAN relaxation in a fixed cell, 3 runs (4 atoms, 16×16×16 k-mesh, spin-polarised, 1 step): 4 to 8 s each on 16 vCPUs, summing to 17 s."]}}